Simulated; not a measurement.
{"formula": "FeSeS", "space_group": "P2_1/c", "property": "refractive index and optical absorption", "method": {"name": "r²SCAN by independent particles, moved to HSE06's gap, without excitons, local fields, phonons or spin–orbit coupling", "program": "dft"}, "notes": ["The onsets share the error of HSE06's gap. In our tests on eight compounds of Cr, Fe, Co or Ni without moments, HSE06's gap was always wider than the measured one, by 0.5 to 2.3 eV, about as much as it lay above plain r²SCAN's.", "Coordinates of k are in the reciprocal axes of the conventional cell."], "caution": "Some of these results are doubtful; see the notes after them.", "structure": {"cell": {"a": 5.785, "b": 5.581, "c": 5.777, "beta": 105.93}, "sites": [["Fe", "4e", 0.2378, 0.0094, 0.2445], ["Se", "4e", 0.3505, 0.627, 0.148], ["S", "4e", 0.1416, 0.1267, 0.856]], "relaxed_in": "r²SCAN", "starting_structure": "a calculated one from the Alexandria database"}, "values": {"refractive_index_at_long_wavelengths": 3.64, "electronic_permittivity": 13.3, "refractive_index_at_589_nm": 4.26, "refractive_index_at_589_nm_by_polarisation": {"at 52° from c": 3.98, "along b": 4.24, "at 36° from a": 4.55}, "birefringence_at_long_wavelengths": 0.383, "birefringence_at_589_nm": 0.57, "abbe_number": null, "onset_of_direct_absorption_at_1_per_μm_eV": 2.37, "onset_above_band_gap_eV": 0.5, "onset_of_direct_absorption_at_10_per_μm_eV": 2.5, "direct_absorption_at_589_nm_per_μm": 0, "efficiency_of_an_ideal_solar_cell_0.5_μm_thick_by_direct_absorption_percent": 11.1}, "ground_state": {"method": "r²SCAN", "program": "dft", "energy_above_hull_meV_per_atom": 27, "magnetic_order": "none"}, "notes_on_the_results": {"notes": ["The shift to HSE06's gap, of 1.06 eV, is probably set by d or f levels. It would then be false for the other transitions, and this spectrum far from the real one.", "Every transition is moved up by 1.06 eV, which makes the least direct gap 2.37 eV, as in HSE06. The band gap in HSE06 is 1.87 eV, and without phonons nothing is absorbed between the two.", "The transition across r²SCAN's least direct gap, at a point near k = (0.43, 0.3, −0.05), is weak: its Kane energy 2|p|²/m is 0.07 eV, as a mean over polarisations. The first transition at that point whose mean Kane energy is 1 eV or more lies 1.43 eV higher.", "The polarisations' onsets lie close together: their spread, from where one reaches 1 per μm to where all do, is 0.08 eV.", "Up to 9 eV, the mean ε₂, smoothed by 0.1 eV, has peaks of 25 at 3.7 eV and 18 at 5.0 eV.", "The mean index rises by 0.9817 from 656 to 486 nm, for an Abbe number of 3.3, which doesn't count, since the crystal absorbs at or near those wavelengths.", "Sunlight (AM1.5G) offers 17.7 mA/cm² above the band gap of 1.87 eV, of which a film 500 nm thick on a mirror, with no reflection at its front, absorbs 7.8 by direct transitions. With only the radiative loss of a perfect absorber with that gap, a film's efficiency would be 11.1%. With so indirect a gap a real film also absorbs with a phonon's help, as silicon does, and could be far more efficient.", "If this gap lies between the filled and the empty d levels of Fe, HSE06 may overstate it, since in pyrite it sets such levels over 1 eV farther apart than GW does (Zhang and Jiang, 2021, Front. Chem. 9, 747972). The onsets would then be too high, and the index too low.", "The remaining notes are on the crystal's structure and ground state.", "At its size, the gap in r²SCAN is typically 20 to 40% too narrow, by our tests, and can be under half the real one."], "on_the_method": {"known_error": "In our test on pyrite, in which so large a shift was set by d levels, this method put the edge of absorption over 1 eV too high."}}, "run_times": {"this_property": ["HSE06 single point with band energies (12 atoms, 90 k-points, bands at 11 k-points): 21 s on 16 vCPUs (AMD EPYC).", "r²SCAN single point with independent-particle optics (12 atoms, 96 k-points, 135 bands, k·p interpolation between the k-points): 64 s on 4 vCPUs (AMD EPYC).", "r²SCAN single point with independent-particle optics (12 atoms, 96 k-points, 1 k-point for the optics, 37 empty bands): 23 s on 4 vCPUs (AMD EPYC).", "Together these used 11 vCPU-minutes."]}}